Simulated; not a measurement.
{"formula": "HfAuIn", "space_group": "I4/mmm", "property": "Bader charges", "method": {"name": "r²SCAN, with Bader's analysis of the density", "program": "our DFT code", "known_error": "In our tests on over 100 crystals, our DFT code's and VASP's mean charges of an element differed by 0.01 e in the median, and by about 0.3 e at most, in perchlorates, where our DFT code's match a calculation with all the electrons."}, "notes": ["A Bader charge is not an oxidation state: in a salt it's usually smaller, and in an alloy it also counts how the atoms share the space.", "Our own script averages the atoms' charges, and gives any maximum of the density on a bond between two like atoms of a non-metal or metalloid to those atoms.", "Electrons between the atoms, as in an electride, count as an atom's unless the density has a maximum there.", "The values leave out spin–orbit coupling."], "caution": "Some of these results are doubtful; see the notes after them.", "structure": {"cell": {"a": 3.399, "c": 22.591}, "sites": [["Hf", "4e", 0, 0, 0.2079], ["Au", "4e", 0, 0, 0.3618], ["In", "4e", 0, 0, 0.0621]], "relaxed_in": "r²SCAN", "starting_structure": "a calculated one from the Alexandria database"}, "values": {"mean_charges_e": {"Hf": null, "Au": -1.26, "In": 0.31}, "mean_basin_volumes_Å3": {"Hf": 16.4, "Au": 24.2, "In": 24.0}, "electrons_outside_the_atoms_per_formula_unit": null}, "ground_state": {"method": "r²SCAN", "program": "our DFT code", "energy_above_hull_meV_per_atom": 105, "magnetic_order": "none"}, "notes_on_the_results": {"notes": ["The density has maxima away from the nuclei, whose 0.13 electrons per formula unit belong to no atom.", "Some are so faint that a small change of the density could remove them. Hf has +1.07 e with them and about +0.95 without, so its charge is not settled.", "The remaining notes are on the crystal's structure and ground state.", "The crystal lies 105 meV per atom above another structure of this formula, one built by analogy with a form of ZrAuIn, in space group F-43m."]}, "run_times": {"this_property": ["Our DFT code, r²SCAN single point with Bader charges (6 atoms, 675 k-points): 26 s on 4 vCPUs (Intel Xeon)."]}}